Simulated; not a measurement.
{"formula": "Zr3Al2", "space_group": "P4/mbm", "property": "relaxed structure and formation energy", "method": {"name": "r²SCAN", "program": "dft", "known_error": "On alloys and other crystals with few anions or none in our tests, it missed measured formation enthalpies by 0.05 eV per atom and volumes by 1.5% on average. Its competing phases and elements may have used any of our builds. Put on one zero, their energies agreed within 0.13 meV per atom in nine of ten, but about one magnetic run in fifty ended in another state."}, "notes": ["A learned potential took the relaxation's first steps, and DFT finished it. No distortion of lower symmetry was looked for, except any that an order of spins or orbitals brings, so the crystal may be unstable against one.", "The hull is built from a list of measured and predicted phases of these elements, in the same method. Most of those were relaxed by a learned potential and then loosely by DFT, which in a few left the potential's cell as it was.", "In our tests the cohesive energies of 22 transition metals missed by 0.4 eV per atom on average, and a compound carries its elements' errors in proportion.", "The states at the Fermi level are averaged over about 0.1 eV.", "A label such as Zr1 counts that element's sites, in the structure's order.", "The formation energy is relative to ω-Zr (lower in r²SCAN than its usual form) and fcc Al.", "This is the lowest state found from seven collinear starts."], "structure": {"cell": {"a": 7.675, "c": 3.485}, "sites": [["Zr", "2a", 0, 0, 0], ["Zr", "4h", 0.1772, 0.6772, 0.5], ["Al", "4g", 0.3798, 0.8798, 0]], "relaxed_in": "r²SCAN", "before_relaxation": {"source": "a calculated one from the Alexandria database", "space_group": "P4/mbm", "cell": {"a": 7.682, "c": 3.489}, "sites": [["Zr", "2a", 0, 0, 0], ["Zr", "4h", 0.1774, 0.6774, 0.5], ["Al", "4g", 0.3797, 0.8797, 0]]}}, "values": {"formation_energy_eV_per_atom": -0.437, "energy_above_hull_meV_per_atom": 42, "cohesive_energy_eV_per_atom": 5.29, "band_gap_eV": 0.0, "states_at_fermi_level_per_eV_per_atom": 0.97, "unenhanced_sommerfeld_coefficient_mJ_per_K2_per_mol_of_atoms": 2.29, "density_g_per_cm3": 5.3, "volume_Å3_per_atom": 20.53, "magnetic_order": "none", "dimensions_of_bonding": 3, "is_polar": false, "nearest_neighbours_Å": {"Al–Al": 2.61, "Zr–Al": 2.81}, "neighbours": {"Zr1": "4 Al at 3.06 Å and 10 Zr (8 at 3.32 and 2 at 3.49 Å)", "Zr2": "6 Al (2 at 2.81 and 4 at 2.91 Å) and 6 Zr (4 at 3.32 and 2 at 3.49 Å)", "Al": "1 Al at 2.61 Å and 8 Zr (2 at 2.81, 4 at 2.91 and 2 at 3.06 Å)"}, "lowest_mixture_of_other_formulas": [{"formula": "Zr4Al3", "space_group": "P6/mmm", "share_of_atoms": 0.84, "formation_energy_eV_per_atom": -0.512, "structure_is_from": "the Materials Project"}, {"formula": "Zr3Al", "space_group": "Pm-3m", "share_of_atoms": 0.16, "formation_energy_eV_per_atom": -0.309, "structure_is_from": "the Materials Project"}], "energy_above_that_mixture_meV_per_atom": 42}, "measured": ["Measured on Zr3Al2 (P42/mnm): band gap 0 eV (metallic, no gap).", "Measured on Zr3Al2 (P42/mnm): density 5.34 g/cm³ (X-ray density).", "Measured on Al2Zr3 (tetragonal Al2Zr3 type (tP20), P42/mnm): formation enthalpy -245 kJ/mol (298 K, solution calorimetry in liquid Al).", "Measured on Al2Zr3 (tetragonal Al2Zr3 type (tP20), P42/mnm): formation enthalpy -245 kJ/mol, or -0.5079 eV/atom (298 K, solution calorimetry in liquid Al)."], "notes_on_the_results": {"notes": ["Another structure of this formula, one from the Materials Project in space group P4_2/mnm, lies 5 meV per atom below the crystal, which counts as a tie, and has nearly the same volume.", "The relaxed crystal is itself among the listed phases, one built by analogy with a form of Zr₃Ga₂."]}, "run_times": {"relaxation_and_ground_state": ["The learned potential PET-MAD, first guess at the structure, which DFT may not use (10 atoms): 10 s on 4 vCPUs (AMD EPYC).", "r²SCAN single point, 9 runs (10 atoms): from 8 s (160 k-points, light settings) to 21 s (160 k-points, spin-polarised, light settings) on 4 vCPUs (Intel Xeon), summing to 2.4 min.", "r²SCAN single point, 9 runs (spin-polarised): from 6 s (10 atoms, 160 k-points, light settings) to 22 s (10 atoms, 448 k-points) on 16 vCPUs (AMD EPYC), summing to 1.8 min.", "r²SCAN relaxation, 3 runs (10 atoms): from 8 s (448 k-points, 5 steps) to 15 s (192 k-points, spin-polarised, 6 steps) on 16 vCPUs (AMD EPYC), summing to 35 s.", "r²SCAN single point with band energies (10 atoms, 275 k-points, bands at 128 k-points): 5 s on 16 vCPUs (AMD EPYC).", "Together these used 50 vCPU-minutes."]}}